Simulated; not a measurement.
{"formula": "Ba4SrAl5Sn", "space_group": "P-6m2", "property": "optical response and colour of a metal", "method": {"name": "r²SCAN", "program": "dft", "known_error": "In our tests on 21 metals, its reflectance near 633 nm missed the measured one by 4 percentage points in the median, but by 19 to 28 in copper, TiN and AuAl₂, and in an earlier test by 38 in VN."}, "notes": ["The spectrum is that of independent particles, without local fields or spin–orbit coupling. The free electrons' damping isn't calculated, but taken as 0.1 eV. The transitions between bands are smeared by 0.1 eV, and their lifetimes, which would smooth peaks and dips, are left out.", "A reflectance is a flat surface's at normal incidence, and the colour is that of its mirror reflection in daylight. They and ε are means over polarisations. The film is free-standing and has that mean ε, and the sunlight is AM1.5G. The sphere is far smaller than the wavelength, and a value for a range is a mean over photon energy. The dip is the lowest clear local minimum from 390 to 750 nm, and its place is only rough.", "The lowest plasmon is taken as the first energy at which ε₁ rises through zero with an ε₂ under 2, or under 5 if that zero is sharp. The strongest peak of energy loss can lie far higher. Over 8 eV ε₁ often grazes zero, so the plasmon can be many eV wide, and another zero could have counted. Its energy hasn't been tested against measurement."], "structure": {"cell": {"a": 6.004, "c": 11.145}, "sites": [["Ba", "2g", 0, 0, 0.3265], ["Ba", "2h", "1/3", "2/3", 0.1987], ["Sr", "1e", "2/3", "1/3", 0], ["Al", "2i", "2/3", "1/3", 0.3216], ["Al", "3k", 0.4903, 0.5097, 0.5], ["Sn", "1a", 0, 0, 0]], "relaxed_in": "r²SCAN", "starting_structure": "a calculated one from the Open Quantum Materials Database"}, "values": {"unscreened_plasma_energy_of_free_electrons_eV": 2.22, "least_unscreened_plasma_energy_over_polarisations_eV": 1.81, "polarisation_of_plasmon_and_onset": "across c", "lowest_plasmon_eV": 10.18, "interband_onset_eV": null, "reflectance_percent": {"450 nm": 47, "550 nm": 51, "633 nm": 52, "650 nm": 53}, "permittivity_at_633_nm": {"ε1": 1.4, "ε2": 20}, "dip_in_reflectance": {"wavelength_nm": 460, "reflectance_percent": 47}, "interband_ε2": {"0.5 eV": 13, "0.75 eV": 14, "1 eV": 31, "1.25 eV": 26, "1.5 eV": 23, "2 eV": 19, "3 eV": 15, "5 eV": 4.4}, "colour_CIELAB": {"L*": 76, "a*": 0, "b*": 3, "C*": 3}, "sunlight_absorbed_by_an_opaque_piece_percent": 48, "daylight_through_a_10_nm_film_percent": 26, "width_of_hyperbolic_range_eV": 0.0, "absorption_of_a_small_sphere_in_water_um2_per_um3": {"400 to 700 nm": 16, "700 to 1350 nm": 4.7}, "mean_interband_ε2_from_800_to_2500_nm": 22}, "ground_state": {"method": "r²SCAN", "program": "dft", "energy_above_hull_meV_per_atom": 0, "magnetic_order": "none"}, "notes_on_the_results": {"notes": ["The free electrons' plasma energy is 2.22 eV (2.4 across c and 1.8 along c). The plasmon is given for light polarised across c, where the crystal conducts best. That polarisation's ε₁ first rises through zero at 0.39 eV, but with an ε₂ of 24 that is too damped to count as a plasmon. The lowest zero that is sharp, or has little loss, is the plasmon at 10.18 eV.", "Up to 8 eV, the mean ε₂ of the transitions between bands has a local peak of 32 at 1.0 eV. For light polarised across c, the ε₂ of the transitions between bands is already over 1 at 0.3 eV, the lowest energy that is looked at, so no onset is given. A clear window, in which it stays under 1 just above the plasmon, is looked for only where the plasmon lies under 5 eV.", "At 633 nm, depending on the polarisation, it reflects 53% across c and 50% along c, a contrast of 2 points by the unrounded values.", "The absorption of a small sphere of it in water has no strong, clear peak between 0.5 and 5 eV, but rises to 118 μm² per μm³ by 5 eV. The sphere's plasmon needs ε₁ near −3.5 and a small ε₂.", "From 2.13 eV to 2.63 eV, ε₁ is negative for one polarisation and positive for another. But to count as hyperbolic it has to be larger in size than ε₂ in both, and no such range is 0.05 eV wide. Within that stretch it comes nearest at 2.36 eV, where ε is −2.0 + 16i across c and 3.7 + 15i along c."]}, "run_times": {"this_property": ["r²SCAN single point with independent-particle optics (11 atoms, 196 k-points, 159 bands, k·p interpolation between the k-points): 2.1 min on 4 vCPUs (AMD EPYC)."]}}